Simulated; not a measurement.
{"formula": "SrRhGe3", "space_group": "I4mm", "property": "core-level binding energy in X-ray photoemission", "of": {"line": "Sr 3d5/2"}, "method": {"name": "HSE06 without the valence electrons' spin–orbit coupling, with a core electron lifted to the Fermi level on one atom in a supercell of 40 atoms, and the valence electrons relaxed (ΔSCF)", "program": "dft", "known_error": "In our tests without moments, this calculation in HSE06 put 15 measured lines of elements past Ti too low by 0.4 to 2.8 eV, so only differences between one element's crystals should be set against measurements."}, "notes": ["The energies are the calculation's own, with no measured line to set their scale. In the supercell, the DFT code's search for a lower state of the electrons was off. Satellites, vibrations and surfaces are left out."], "structure": {"cell": {"a": 4.454, "c": 10.135}, "sites": [["Sr", "2a", 0, 0, 0], ["Rh", "2a", 0, 0, 0.351], ["Ge", "2a", 0, 0, 0.5904], ["Ge", "4b", 0, 0.5, 0.2468]], "relaxed_in": "r²SCAN", "starting_structure": "a calculated one from the Open Quantum Materials Database"}, "values": {"binding_energy_from_the_fermi_level_eV": 131.66, "counted_from": "the Fermi level"}, "ground_state": {"method": "r²SCAN", "program": "dft", "energy_above_hull_meV_per_atom": 0, "magnetic_order": "none"}, "notes_on_the_results": {"notes": ["The same calculation in plain r²SCAN gives 133.19 eV. Part of that difference is the core's own, and alike in all of the element's crystals."]}, "run_times": {"this_property": ["HSE06 single point (5 atoms, 256 k-points): 33 s on 16 vCPUs (AMD EPYC).", "HSE06 ΔSCF core-level binding energy from a ground state and a spin-polarised core-hole run (40 atoms, 32 k-points): 30 min on 32 vCPUs (AMD EPYC).", "r²SCAN single point (5 atoms, 256 k-points): 8 s on 4 vCPUs (AMD EPYC).", "r²SCAN ΔSCF core-level binding energy from a ground state and a spin-polarised core-hole run (40 atoms, 32 k-points): 1.8 min on 16 vCPUs (AMD EPYC).", "Together these used 17 vCPU-hours."]}}